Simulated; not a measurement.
{"formula": "Sc6Ge2SeS3", "space_group": "C2/m", "property": "band gap", "method": {"name": "HSE06, without phonons or spin–orbit coupling", "program": "dft", "known_error": "In our tests HSE06 closed several narrow gaps, of up to 0.3 eV, and an optical one of 0.75 eV. A zero can also be false where the real crystal has a lower symmetry."}, "notes": ["The calculation keeps the crystal's symmetry, so it could miss a gap that needs orbitals or charges to order, or atoms to pair."], "values": {"band_gap_eV": 0.0}, "structure": {"cell": {"a": 16.537, "b": 3.782, "c": 7.614, "beta": 103.23}, "sites": [["Sc", "4i", 0.1664, 0, 0.5842], ["Sc", "4i", 0.1701, 0, 0.0905], ["Sc", "4i", 0.4967, 0, 0.7364], ["Ge", "4i", 0.3331, 0, 0.6659], ["Se", "2a", 0, 0, 0], ["S", "2c", 0, 0, 0.5], ["S", "4i", 0.3358, 0, 0.1641]], "relaxed_in": "r²SCAN", "starting_structure": "a calculated one from the Alexandria database"}, "ground_state": {"method": "r²SCAN", "program": "dft", "energy_above_hull_meV_per_atom": 21, "band_gap_eV": 0.0, "magnetic_order": "none"}, "run_times": {"this_property": ["HSE06 single point with band energies (12 atoms, 80 k-points, bands at 13 k-points): 39 s on 16 vCPUs (AMD EPYC)."]}}